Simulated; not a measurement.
{"formula": "Hf6Rh7Al16", "space_group": "Fm-3m", "property": "plasma frequency and Fermi velocity", "method": {"name": "r²SCAN", "program": "The DFT code and BoltzTraP2 26.3.1", "known_error": "In our tests on 28 metals, its plasma frequencies missed the measured ones by 13% in the median and were mostly too high, most of all in the magnets Fe and FeSn, at 1.7 and 2.6 times the measured."}, "notes": ["BoltzTraP2 interpolated the bands from 2024 irreducible k-points. The sums over the Fermi surface are at 300 K, without spin–orbit coupling. The plasma frequency is Drude's, unscreened. All electrons are taken to have one mean free path λ, which isn't calculated. Correlations that make electrons heavier are left out."], "values": {"plasma_frequency_eV": 2.48, "rms_fermi_velocity_1e5_m_per_s": 2.64, "resistivity_times_mean_free_path_1e-16_ohm_m2": 22.6}, "structure": {"cell": {"a": 12.216}, "sites": [["Hf", "24e", 0.3137, 0, 0], ["Rh", "4a", 0, 0, 0], ["Rh", "24d", 0, 0.25, 0.25], ["Al", "32f", 0.1195, 0.1195, 0.1195], ["Al", "32f", 0.3369, 0.3369, 0.3369]], "relaxed_in": "r²SCAN", "starting_structure": "a calculated one from the Materials Project"}, "ground_state": {"method": "r²SCAN", "program": "dft", "energy_above_hull_meV_per_atom": 0, "magnetic_order": "none"}, "notes_on_the_results": {"notes": ["On their own k-mesh, these sums have 0.53 states per eV and atom at the Fermi level."]}, "run_times": {"this_property": ["r²SCAN single point with band energies, 15 runs (29 atoms, 5×5×5 k-mesh): from 11 s (bands at 16 k-points) to 2.1 min (bands at 675 k-points) on 16 vCPUs (AMD EPYC), summing to 16 min.", "BoltzTraP2, band interpolation and Boltzmann transport, 7 runs (29 atoms, 12 bands): from 3 s (56 irreducible k-points) to 99 s (2,024 irreducible k-points) on 4 vCPUs (AMD EPYC), summing to 2.5 min.", "Together these used 4.4 vCPU-hours."]}}